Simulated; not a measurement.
{"formula": "HfMo2Be9", "space_group": "R-3m", "property": "orbital make-up of the electronic states", "method": {"name": "r²SCAN, with Löwdin's projections of the states", "program": "our DFT code", "known_error": "In our tests on 61 crystals, our DFT code and VASP agreed within 0.05 eV on a centre and 1 point on a share nine times in ten, but another choice of orbitals often changes a share by 10 to 60% of itself, and typically moves a centre by 0.1 eV, or by 0.3 for an early metal's d and 0.7 for a metal's p."}, "notes": ["Our DFT code projects the states on free atoms' orbitals, made orthogonal by Löwdin's method, and our own script averages over energy, so counts and shares are approximate.", "A shell's centre is the mean energy of the middle 80% of its filled states, over all its element's atoms, and its marks are the means around their 10% and 90% points. Its count includes its share of the bonds, so a formally empty shell has one too.", "Energies are from the Fermi level, and states are counted down to −17 eV. A shell may have gaps between its marks, so its centre is a mean and needn't be a level. Weight in a distant band can pull a mark far out, and the centre too.", "Densities of states are of both spins, and are converged to about 5%, except beside narrow peaks and in dips. Those at the Fermi level are averaged over about 0.1 eV, so beside a steep edge they take in its tail.", "These states are calculated without spin–orbit coupling, which would split Hf 5d."], "caution": "Some of these results are doubtful; see the notes after them.", "structure": {"cell": {"a": 4.472, "c": 21.117}, "sites": [["Hf", "3a", 0, 0, 0], ["Mo", "6c", 0, 0, 0.1449], ["Be", "3b", 0, 0, 0.5], ["Be", "6c", 0, 0, 0.3341], ["Be", "18h", 0.1645, 0.8355, 0.2497]], "relaxed_in": "r²SCAN", "starting_structure": "a calculated one from the Open Quantum Materials Database"}, "values": {"filled_shells": {"Hf 5d": {"electrons_per_atom": 2.9, "centre_eV": -2.52, "lower_mark_eV": -6.0, "upper_mark_eV": -0.6}, "Mo 4d": {"electrons_per_atom": 5.0, "centre_eV": -2.41, "lower_mark_eV": -4.9, "upper_mark_eV": -1.0}}, "states_at_the_fermi_level_per_eV_per_atom": 0.092, "mean_states_per_eV_per_atom_in_ranges_from_the_fermi_level": {"−1.5 to 0 eV": 0.37, "−0.3 to 0 eV": 0.15, "0 to 0.3 eV": 0.14, "0 to 1.5 eV": 0.28}, "shares_at_the_fermi_level_percent": {"Mo 4d": 34, "Hf 5d": 25, "the rest": 41}, "states_at_the_fermi_level_per_eV_per_atom_of_its_element": {"Hf 5d": 0.28, "Mo 4d": 0.19}}, "ground_state": {"method": "r²SCAN", "program": "our DFT code", "energy_above_hull_meV_per_atom": 0, "magnetic_order": "none"}, "notes_on_the_results": {"notes": ["Within 1.5 eV of the Fermi level the density of states, per eV and atom and averaged over about 0.1 eV, is highest (0.75) at the lower end of that range. Within 1.5 eV of the Fermi level it is lowest (0.081) at +0.05 eV.", "The rest of the states lies in shells that aren't named, such as most elements' outer s, or in no orbital, as between the atoms. At the Fermi level it is so large that the named shells are a poor description. Most metals' empty p shells aren't projected on, so their neighbours' counts and shares take in part of that weight."]}, "run_times": {"this_property": ["Our DFT code, r²SCAN single point with density of states (12 atoms, 9×9×9 k-mesh, 17×17×17 k-mesh for the density of states): 39 s on 16 vCPUs (Intel Xeon)."]}}